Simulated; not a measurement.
{"molecule": "HfF3(NMe2)", "what": "How (dimethylamido)trifluorohafnium ionises, takes up an electron and breaks into ions, in the gas", "formula": "C2H6F3HfN", "ligands": {"NMe2": "dimethylamido"}, "about": "Each species is calculated as one molecule in vacuum, in its lowest form found. Molecules are chosen to fill series, and some have never been made.", "series": ["The ions of MF3(NMe2), in the gas", "The ions of Hf(NMe2)X3, in the gas", "The ions of HfF3X, in the gas", "The ions of HfFₙ(NMe2), in the gas", "The ions of HfF₄₋ₙ(NMe2)ₙ, in the gas", "Ions by the loss of F from MF3(NMe2), in the gas", "Ions by the loss of X from Hf(NMe2)X3, in the gas", "Ions by the loss of F from HfF3X, in the gas", "Ions by the loss of F from HfFₙ(NMe2), in the gas", "Ions by the loss of F from HfF₄₋ₙ(NMe2)ₙ, in the gas", "Ions by the loss of NMe2 from MF3(NMe2), in the gas", "Ions by the loss of NMe2 from Hf(NMe2)X3, in the gas", "Ions by the loss of X from HfF3X, in the gas", "Ions by the loss of NMe2 from HfFₙ(NMe2), in the gas", "Ions by the loss of NMe2 from HfF₄₋ₙ(NMe2)ₙ, in the gas"], "method": {"program": "PySCF 2.15.1, with density fitting. Our own code converges most of its orbitals, by direct minimisation, moves the atoms, and does some of its sums in a faster order.", "structures": "Relaxed in ωB97X-D3(BJ) and def2-TZVP (def2-SVP on C and H past 12 atoms), with core potentials beyond Kr, and with diffuse s and p functions for an anion. Differences of its forces gave the harmonic vibrations. Hirshfeld's charges and spins rest on spherical, spin-restricted Hartree–Fock atoms in their ground configurations, with fractional fillings.", "search": "A neutral's shapes, conformers and spins were searched with the learned potential OrbMol-v2, and then with DFT. Each ion was relaxed in its likely spins, first in def2-SVP, from the neutral's structure, from forms that the potential proposed and, with up to 8 atoms, from stretched and bent ones. NMe2⁺ also started with a hydrogen moved on to the radical's N, O or S. An ion is given in the lowest form that any start reached, even if its bonds changed. Other isomers weren't searched for, and may lie lower.", "energies": "Differences of single points on those structures, with all electrons and scalar relativity (X2C), in x2c-TZVPPall with diffuse s, p and d functions (on H, x2c-TZVPall with a diffuse s). Each electronic state is the lowest found in ωB97X-D3(BJ), and the other methods start from it. Open shells are unrestricted, and so is a singlet where that was found to lower it. The main method is ωB97M-V, whose VV10 term is added after convergence, and B2GP-PLYP is a double hybrid. Each species has the spin that is lowest in ωB97M-V, unless all three other functionals put another lower. PBE0, and r²SCAN more so, tend to spread a hole or an extra electron too widely, which makes such ions too stable. An anion counts only if it holds its electron, in ωB97M-V and at its own structure, since the energy of one that doesn't depends on the basis.", "CCSD(T)": "On BHandHLYP's determinant of the same state, in x2c-QZVPPall with diffuse s to f functions (on H, x2c-TZVPPall with diffuse s and p). The empty orbitals are cut to the natural ones with fillings over about 10⁻⁴, and MP2 adds the rest. The valence is correlated, with the outer core of groups 1 to 12 and the filled d shell of groups 13 and 14. It isn't extrapolated to a complete basis.", "shared_terms": "Every method's value includes the same spin–orbit shift, from two-component X2C with Boettger's screening, in a split-valence basis, with 30% exact and 70% non-collinear Slater exchange, whose spin part is scaled where a transition metal's spin would otherwise change. In tests that scaling itself lowered a state by up to 0.14 eV (2% of an ionisation energy), and which states had it isn't recorded. The shift can also miss much of a degenerate level's lowering, which matters most in small radicals of heavy metals. Adiabatic values and thresholds are for 0 K, with the same unscaled zero-point energies. Vertical ones have none. An affinity is positive where the anion lies below the neutral.", "neutrals_whose_search_was_refined_in_PBE0-D3(BJ)_in_dft": ["HfF3", "NMe2"]}, "checks_against_measurements": ["On 24 measured vertical ionisation energies of transition metals' compounds (d⁰ and d¹⁰ halides and oxides, metallocenes and two carbonyls), ωB97M-V is off by a mean of 0.22 eV (2.3%), which passes the limit of 5% that was set beforehand, as do its trends. It had no case like this one, so this counts as unchecked.", "On 23 measured adiabatic ionisation energies of transition metals' compounds (small oxides, carbonyls, Cp compounds and three monofluorides), ωB97M-V is off by a mean of 0.22 eV (2.9%), which passes the limit of 5% that was set beforehand, as do its trends. It had no case like this one, so this counts as unchecked.", "On 36 measured adiabatic electron affinities of transition metals' compounds (mostly oxides and carbonyls, with only two halides), ωB97M-V is off by a mean of 0.20 eV (9.8%), which passes the limit of 12% that was set beforehand, as do its trends. It had no case like this one, so this counts as unchecked.", "On 14 measured vertical detachment energies (two thirds of them of metal halides' closed-shell anions), ωB97M-V is off by a mean of 0.13 eV (2.7%), but that is too few to judge. It gave no value for 1 more. Its mean signed error is -2.0%, and its largest is 0.22 eV. Its differences between related molecules are 17% off, and 5 of the 5 that are clearly not zero have the right sign. The other methods' mean errors are PBE0-D3(BJ) 11.1% on 14, r²SCAN-D4 15.0% on 14, B2GP-PLYP-D3(BJ) 5.4% on 14, CCSD(T) 1.2% on 14.", "On 16 measured thresholds of dissociative ionisation (of halomethanes, three hydrides and three carbonyls), ωB97M-V is off by a mean of 0.25 eV (2.1%), which passes the limit of 3% that was set beforehand, as do its trends. It had no case like this one, so this counts as unchecked.", "Vertical affinities and the other thresholds have no check of their own."], "check_of_the_search": "120 of these molecules, of up to 25 atoms, were drawn at random and calculated again from other starts, with twice the search. Of 63 main-group ones, 59 kept their ionisation energies and adiabatic affinity within 0.05 eV (about 0.5% of an ionisation energy), and in 1 a value changed by over 0.2 eV or only one search found the ion. Of 57 with a transition metal, 54 kept their ionisation energies and adiabatic affinity within 0.05 eV (about 0.5% of an ionisation energy), and in none a value changed by over 0.2 eV or only one search found the ion.", "check_in_a_second_code": "Psi4 1.11 repeated ωB97M-V's single points for 56 small molecules drawn at random, from its own first guess and with no search for the electronic state. Of 99 adiabatic ionisation energies and affinities, 88 agree within 0.02 eV (about 0.2% of an ionisation energy, or 1% of an affinity), and 9 differ by over 0.1 eV. In 8 of those Psi4's total energies are the higher, as they would be if it stopped in a higher state. The median difference is 0.3 meV. ", "doubts": ["Some of these results are doubtful; see the notes after them."], "ionisation": {"vertical_ionisation_energy": {"eV": {"ωB97M-V": 9.09, "PBE0-D3(BJ)": 8.97, "r²SCAN-D4": 8.84, "B2GP-PLYP-D3(BJ)": 9.13, "CCSD(T)": 9.22}, "agreement": "They agree on its sign, and span 0.38 eV (4% of ωB97M-V's).", "of_which_eV": {"spin–orbit": 0.0}}, "adiabatic_ionisation_energy": {"eV": {"ωB97M-V": 8.53, "PBE0-D3(BJ)": 8.42, "r²SCAN-D4": 8.34, "B2GP-PLYP-D3(BJ)": 8.57, "CCSD(T)": 8.63}, "agreement": "They agree on its sign, and span 0.29 eV (3% of ωB97M-V's).", "of_which_eV": {"zero-point": -0.05, "spin–orbit": 0.01}}, "the_ion's_relaxation_from_the_neutral's_structure_in_ωB97M-V_eV": -0.52, "the_orbital_that_is_emptied_in_ωB97M-V": {"percent_on": {"N 2p": 66, "H 1s": 18, "Hf 5d": 8, "C 2p": 4}, "rms_radius_Å": 1.5, "without_that_electron_it_is_a": "doublet"}}, "attachment": {"adiabatic_electron_affinity": {"eV": {"ωB97M-V": 0.06, "PBE0-D3(BJ)": 0.07, "r²SCAN-D4": 0.1, "B2GP-PLYP-D3(BJ)": 0.06, "CCSD(T)": 0.14}, "agreement": "They agree on its sign, and span 0.08 eV (133% of ωB97M-V's).", "of_which_eV": {"zero-point": 0.04, "spin–orbit": -0.04}}, "anion's_vertical_detachment_energy": {"eV": {"ωB97M-V": 1.61, "PBE0-D3(BJ)": 1.67, "r²SCAN-D4": 1.68, "B2GP-PLYP-D3(BJ)": 1.6, "CCSD(T)": 1.61}, "agreement": "They agree on its sign, and span 0.08 eV (5% of ωB97M-V's).", "of_which_eV": {"spin–orbit": 0.0}}, "the_extra_electron's_orbital_in_the_relaxed_anion_in_ωB97M-V": {"percent_on": {"Hf 5d": 44, "Hf 6s": 39, "beyond the free atoms' filled and partly filled shells": 10}, "rms_radius_Å": 1.9, "without_that_electron_it_is_a": "singlet"}, "notes": ["At the neutral's structure, HfF3(NMe2)⁻ isn't bound in these calculations, so no vertical affinity is given.", "With its dipole of 2.8 D in ωB97M-V, the neutral may hold an electron very weakly at its own structure, farther out than these bases reach."]}, "breaking": {"a_threshold_is": "The least energy that an electron has to bring, for two parts at rest in their lowest forms. An ion can appear later than that, since no barrier or rate of breaking is calculated, and attachment happens only at the molecule's resonances, which aren't calculated either. A negative threshold means that the step gives out energy. To break a bond into neutrals or an ion pair, an electron usually has to excite the molecule first, which can take several eV more than the energy given. Only the breaks that are listed were calculated, and another, such as one within a ligand or the loss of H2 or HX, may need less.", "breaks": [{"parts": [{"species": "HfF2(NMe2)", "name": "(dimethylamido)difluorohafnium", "spins": {"HfF2(NMe2)": "doublet", "HfF2(NMe2)⁺": "singlet", "HfF2(NMe2)⁻": "singlet"}, "in_ωB97M-V_eV": {"adiabatic ionisation energy": 6.81, "adiabatic electron affinity": 0.73}}, {"species": "F", "name": "fluorine atom", "spins": {"F": "doublet", "F⁺": "triplet", "F⁻": "singlet"}, "in_ωB97M-V_eV": {"adiabatic ionisation energy": 17.43, "adiabatic electron affinity": 3.34}}], "thresholds": [{"bond dissociation energy at 0 K": "HfF3(NMe2) → HfF2(NMe2) + F", "eV": {"ωB97M-V": 6.9, "PBE0-D3(BJ)": 6.7, "r²SCAN-D4": 6.82, "B2GP-PLYP-D3(BJ)": 6.87, "CCSD(T)": 6.89}, "agreement": "They agree on its sign, and span 0.20 eV (3% of ωB97M-V's).", "of_which_eV": {"zero-point": -0.06, "spin–orbit": 0.03}}, {"dissociative ionisation": "e⁻ + HfF3(NMe2) → HfF2(NMe2)⁺ + F + 2 e⁻", "eV": {"ωB97M-V": 13.71, "PBE0-D3(BJ)": 13.55, "r²SCAN-D4": 13.69, "B2GP-PLYP-D3(BJ)": 13.68, "CCSD(T)": 13.72}, "agreement": "They agree on its sign, and span 0.17 eV (1% of ωB97M-V's).", "of_which_eV": {"zero-point": -0.03, "spin–orbit": 0.0}, "dissociation_energy_of_HfF3(NMe2)⁺_into_these_in_ωB97M-V_eV": 5.18}, {"dissociative ionisation": "e⁻ + HfF3(NMe2) → HfF2(NMe2) + F⁺ + 2 e⁻", "eV": {"ωB97M-V": 24.33, "PBE0-D3(BJ)": 24.13, "r²SCAN-D4": 24.35, "B2GP-PLYP-D3(BJ)": 24.24, "CCSD(T)": 24.22}, "agreement": "They agree on its sign, and span 0.22 eV (1% of ωB97M-V's).", "of_which_eV": {"zero-point": -0.06, "spin–orbit": 0.04}, "dissociation_energy_of_HfF3(NMe2)⁺_into_these_in_ωB97M-V_eV": 15.8}, {"dissociative attachment": "e⁻ + HfF3(NMe2) → HfF2(NMe2)⁻ + F", "eV": {"ωB97M-V": 6.17, "PBE0-D3(BJ)": 6.06, "r²SCAN-D4": 6.26, "B2GP-PLYP-D3(BJ)": 6.13, "CCSD(T)": 6.03}, "agreement": "They agree on its sign, and span 0.23 eV (4% of ωB97M-V's).", "of_which_eV": {"zero-point": -0.1, "spin–orbit": 0.04}, "dissociation_energy_of_HfF3(NMe2)⁻_into_these_in_ωB97M-V_eV": 6.23}, {"dissociative attachment": "e⁻ + HfF3(NMe2) → HfF2(NMe2) + F⁻", "eV": {"ωB97M-V": 3.57, "PBE0-D3(BJ)": 3.48, "r²SCAN-D4": 3.54, "B2GP-PLYP-D3(BJ)": 3.52, "CCSD(T)": 3.55}, "agreement": "They agree on its sign, and span 0.09 eV (3% of ωB97M-V's).", "of_which_eV": {"zero-point": -0.06, "spin–orbit": 0.04}, "dissociation_energy_of_HfF3(NMe2)⁻_into_these_in_ωB97M-V_eV": 3.63}, {"ion pair": "e⁻ + HfF3(NMe2) → HfF2(NMe2)⁺ + F⁻ + e⁻", "eV": {"ωB97M-V": 10.37, "PBE0-D3(BJ)": 10.33, "r²SCAN-D4": 10.4, "B2GP-PLYP-D3(BJ)": 10.32, "CCSD(T)": 10.38}, "agreement": "They agree on its sign, and span 0.08 eV (1% of ωB97M-V's).", "of_which_eV": {"zero-point": -0.03, "spin–orbit": 0.0}}]}, {"parts": [{"species": "HfF3", "name": "hafnium trifluoride", "spins": {"HfF3": "doublet", "HfF3⁺": "singlet", "HfF3⁻": "singlet"}, "in_ωB97M-V_eV": {"adiabatic ionisation energy": 7.99, "adiabatic electron affinity": 1.24}}, {"species": "NMe2", "name": "dimethylaminyl radical", "spins": {"NMe2": "doublet", "NMe2⁺": "singlet", "NMe2⁻": "singlet"}, "in_ωB97M-V_eV": {"adiabatic ionisation energy, to NMe2⁺ (rearranged)": 5.76, "adiabatic electron affinity": 0.47}, "notes": ["NMe2⁺ has 1 stretched or broken C–H bond (1.97 Å) and 1 new N–H contact at a bonding distance (1.02 Å).", "In the search's def2-SVP, the lowest form with the neutral's bonds is a triplet 3.2 eV higher, which may not be a minimum."]}], "thresholds": [{"bond dissociation energy at 0 K": "HfF3(NMe2) → HfF3 + NMe2", "eV": {"ωB97M-V": 4.13, "PBE0-D3(BJ)": 3.97, "r²SCAN-D4": 3.9, "B2GP-PLYP-D3(BJ)": 4.19, "CCSD(T)": 4.16}, "agreement": "They agree on its sign, and span 0.29 eV (7% of ωB97M-V's).", "of_which_eV": {"zero-point": -0.13, "spin–orbit": 0.06}}, {"dissociative ionisation": "e⁻ + HfF3(NMe2) → HfF3⁺ + NMe2 + 2 e⁻", "eV": {"ωB97M-V": 12.12, "PBE0-D3(BJ)": 12.03, "r²SCAN-D4": 11.95, "B2GP-PLYP-D3(BJ)": 12.25, "CCSD(T)": 12.19}, "agreement": "They agree on its sign, and span 0.30 eV (2% of ωB97M-V's).", "of_which_eV": {"zero-point": -0.1, "spin–orbit": 0.02}, "dissociation_energy_of_HfF3(NMe2)⁺_into_these_in_ωB97M-V_eV": 3.59}, {"dissociative ionisation": "e⁻ + HfF3(NMe2) → HfF3 + NMe2⁺ (rearranged) + 2 e⁻", "eV": {"ωB97M-V": 9.88, "PBE0-D3(BJ)": 9.86, "r²SCAN-D4": 9.9, "B2GP-PLYP-D3(BJ)": 9.93, "CCSD(T)": 9.9}, "agreement": "They agree on its sign, and span 0.07 eV (1% of ωB97M-V's).", "of_which_eV": {"zero-point": 0.02, "spin–orbit": 0.06}, "dissociation_energy_of_HfF3(NMe2)⁺_into_these_in_ωB97M-V_eV": 1.35}, {"dissociative attachment": "e⁻ + HfF3(NMe2) → HfF3⁻ + NMe2", "eV": {"ωB97M-V": 2.88, "PBE0-D3(BJ)": 2.85, "r²SCAN-D4": 2.88, "B2GP-PLYP-D3(BJ)": 2.96, "CCSD(T)": 2.84}, "agreement": "They agree on its sign, and span 0.12 eV (4% of ωB97M-V's).", "of_which_eV": {"zero-point": -0.15, "spin–orbit": 0.06}, "dissociation_energy_of_HfF3(NMe2)⁻_into_these_in_ωB97M-V_eV": 2.94}, {"dissociative attachment": "e⁻ + HfF3(NMe2) → HfF3 + NMe2⁻", "eV": {"ωB97M-V": 3.66, "PBE0-D3(BJ)": 3.58, "r²SCAN-D4": 3.5, "B2GP-PLYP-D3(BJ)": 3.73, "CCSD(T)": 3.65}, "agreement": "They agree on its sign, and span 0.23 eV (6% of ωB97M-V's).", "of_which_eV": {"zero-point": -0.21, "spin–orbit": 0.06}, "dissociation_energy_of_HfF3(NMe2)⁻_into_these_in_ωB97M-V_eV": 3.72}, {"ion pair": "e⁻ + HfF3(NMe2) → HfF3⁻ + NMe2⁺ (rearranged) + e⁻", "eV": {"ωB97M-V": 8.64, "PBE0-D3(BJ)": 8.74, "r²SCAN-D4": 8.88, "B2GP-PLYP-D3(BJ)": 8.7, "CCSD(T)": 8.57}, "agreement": "They agree on its sign, and span 0.31 eV (4% of ωB97M-V's).", "of_which_eV": {"zero-point": 0.0, "spin–orbit": 0.06}}]}], "notes": ["In ωB97M-V the lowest dissociative ionisation here is e⁻ + HfF3(NMe2) → HfF3 + NMe2⁺ (rearranged) + 2 e⁻, at 9.88 eV. It's the lowest in the other methods too.", "Of the thresholds given, the lowest whose ion keeps its own bonds is e⁻ + HfF3(NMe2) → HfF3⁺ + NMe2 + 2 e⁻, at 12.12 eV.", "In ωB97M-V the lowest dissociative attachment here is e⁻ + HfF3(NMe2) → HfF3⁻ + NMe2, at 2.88 eV. It's the lowest in the other methods too."]}, "structures": [{"species": "HfF3(NMe2)", "spin": "singlet", "starts_relaxed": {"by the learned potential": 16, "by DFT": 1}, "in_ωB97X-D3(BJ)": {"parts": [{"part": "Hf", "count": 1, "Hirshfeld_charge_e": 0.93}, {"part": "F", "count": 3, "distances_Å": {"Hf–F": 1.923}, "Hirshfeld_charge_e": -0.29}, {"part": "NMe2", "count": 1, "distances_Å": {"Hf–N": 2.001}, "Hirshfeld_charge_e": -0.07}], "angles_degrees": {"F–Hf–F": [108, 112, 113], "F–Hf–N": [108]}, "zero_point_energy_eV": 2.389, "atoms_Å": "Hf 0.000 0.000 0.000; F 1.251 0.250 1.439; F -0.053 1.500 -1.190; F 0.464 -1.636 -0.896; C -3.054 0.521 0.610; N -1.825 -0.227 0.791; C -1.937 -1.348 1.712; H -3.407 0.953 1.565; H -3.861 -0.120 0.210; H -2.897 1.349 -0.099; H -0.970 -1.877 1.804; H -2.680 -2.090 1.366; H -2.221 -1.016 2.728"}}, {"species": "HfF3(NMe2)⁺", "spin": "doublet", "⟨S²⟩_in_ωB97M-V": 0.75, "starts_relaxed": {"by the learned potential": 20, "by DFT": 2}, "in_ωB97X-D3(BJ)": {"parts": [{"part": "Hf", "count": 1, "Hirshfeld_charge_e": 1.13, "Hirshfeld_spin": 0.04}, {"part": "F", "count": 3, "distances_Å": {"Hf–F": 1.878}, "Hirshfeld_charge_e": -0.23, "Hirshfeld_spin": 0.01}, {"part": "NMe2", "count": 1, "distances_Å": {"Hf–N": 2.209}, "Hirshfeld_charge_e": 0.55, "Hirshfeld_spin": 0.95}], "angles_degrees": {"F–Hf–F": [114, 115], "F–Hf–N": [103, 104]}, "zero_point_energy_eV": 2.341, "atoms_Å": "Hf 0.000 0.000 0.000; F 1.120 0.271 1.483; F -0.257 1.501 -1.103; F 0.320 -1.618 -0.900; C -3.144 0.485 0.679; N -1.977 -0.322 0.931; C -2.124 -1.412 1.865; H -3.503 0.919 1.631; H -3.958 -0.159 0.295; H -2.929 1.285 -0.042; H -1.180 -1.961 1.997; H -2.906 -2.105 1.503; H -2.462 -1.019 2.842"}}, {"species": "HfF3(NMe2)⁻", "spin": "doublet", "⟨S²⟩_in_ωB97M-V": 0.75, "starts_relaxed": {"by the learned potential": 20, "by DFT": 2}, "in_ωB97X-D3(BJ)": {"parts": [{"part": "Hf", "count": 1, "Hirshfeld_charge_e": 0.43, "Hirshfeld_spin": 0.91}, {"part": "F", "count": 3, "distances_Å": {"Hf–F": 1.99}, "Hirshfeld_charge_e": -0.35, "Hirshfeld_spin": 0.02}, {"part": "NMe2", "count": 1, "distances_Å": {"Hf–N": 2.102}, "Hirshfeld_charge_e": -0.38, "Hirshfeld_spin": 0.04}], "angles_degrees": {"F–Hf–F": [93, 171], "F–Hf–N": [91, 136]}, "zero_point_energy_eV": 2.351, "atoms_Å": "Hf 0.000 0.000 0.000; F 1.141 -1.561 -0.472; F 1.500 1.277 -0.213; F -1.208 1.397 0.743; C -2.819 -0.066 -1.415; N -1.548 -0.730 -1.221; C -1.415 -1.850 -2.127; H -2.938 0.318 -2.454; H -3.673 -0.757 -1.238; H -2.922 0.783 -0.724; H -2.220 -2.602 -1.968; H -0.449 -2.354 -1.981; H -1.484 -1.538 -3.194"}}], "notes_on_the_results": {"doubts": ["HfF3(NMe2)⁺ keeps 1 imaginary mode, of up to 66i cm⁻¹, which pushing the atoms that way didn't remove."]}, "run_times": ["search over shapes, conformers and spins, with the learned potential OrbMol-v2, 2 runs (12 to 13 atoms): 24 to 34 s each on 4 vCPUs (AMD EPYC).", "ωB97X-D3(BJ) relaxations of a neutral species, with its vibrations, and its single points in four functionals and with spin–orbit coupling, and its ions at that structure, its Hartree–Fock orbitals and its dipole in small fields, in PySCF, 2 runs (12 to 13 atoms): 525 to 1,108 s each on 8 vCPUs (AMD EPYC, Intel Xeon).", "CCSD(T) in a quadruple-zeta basis, in PySCF, 5 runs (13 atoms): 672 to 6,487 s each on 32 vCPUs (AMD EPYC, Intel Xeon).", "search over the ions' shapes, conformers and spins, with the learned potential OrbMol-v2, 4 runs (4 to 13 atoms): 23 to 78 s each on 4 vCPUs (AMD EPYC).", "ωB97X-D3(BJ) relaxations of a cation, with its vibrations, and its single points in four functionals and with spin–orbit coupling, in PySCF, 2 runs (12 to 13 atoms): 541 to 753 s each on 8 vCPUs (AMD EPYC).", "ωB97X-D3(BJ) relaxations of an anion, with its vibrations, and its single points in four functionals and with spin–orbit coupling, in PySCF, 2 runs (12 to 13 atoms): 776 to 1,298 s each on 8 vCPUs (AMD EPYC, Intel Xeon).", "CCSD(T) in a quadruple-zeta basis, in PySCF, 12 runs (4 to 12 atoms): 70 to 3,929 s each on 16 vCPUs (AMD EPYC, Intel Xeon).", "ωB97X-D3(BJ) relaxations of a neutral species, with its vibrations, and its single points in four functionals and with spin–orbit coupling, and its ions at that structure, its Hartree–Fock orbitals and its dipole in small fields, in PySCF, 3 runs (1 to 9 atoms): 14 to 460 s each on 4 vCPUs (AMD EPYC).", "CCSD(T) in a quadruple-zeta basis, in PySCF, 6 runs (1 to 9 atoms): 7 to 250 s each on 4 vCPUs (AMD EPYC, Intel Xeon).", "ωB97X-D3(BJ) relaxations of a cation, with its vibrations, and its single points in four functionals and with spin–orbit coupling, in PySCF, 3 runs (1 to 9 atoms): 10 to 298 s each on 4 vCPUs (AMD EPYC, Intel Xeon).", "ωB97X-D3(BJ) relaxations of an anion, with its vibrations, and its single points in four functionals and with spin–orbit coupling, in PySCF, 3 runs (1 to 9 atoms): 13 to 387 s each on 4 vCPUs (AMD EPYC)."]}